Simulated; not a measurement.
{"formula": "K4HgSb2", "space_group": "R-3m", "property": "lattice thermal conductivity", "of": {"temperature_K": 300}, "method": {"name": "the phonons' Boltzmann equation with three-phonon, four-phonon and isotope scattering, and wave-like tunnelling between branches, on forces from r²SCAN+rVV10", "program": "The DFT code, phono3py 4.13 and FourPhonon 1.3, with our own scripts for the force constants", "known_error": "In our test of r²SCAN near 300 K on 44 crystals that are bonded in three dimensions, it lay typically 13% above single crystals' measured values and 50% above polycrystals', and one in ten was off by a factor of 2."}, "notes": ["The crystal is taken as perfectly ordered, and any mixing of its elements on one kind of site, as in a solid solution, would usually lower the conductivity, and greatly if their masses differ widely.", "The conductivity is a mean over directions, for the perfect lattice as it is at 0 K, whether or not that survives to this temperature.", "The force constants were fitted to the forces in 114 randomly displaced supercells, with Born charges found by perturbation theory with r²SCAN.", "The strongest bonds set the cubic forces' share, which says little of a loosely held atom.", "The carriers' medians are weighted by the heat that each mode carries, and that of the free path needn't be the product of the other two. These medians follow whichever modes still carry the heat, so more scattering can raise them.", "Branches are counted from the lowest at each wavevector.", "The phonons' mesh has 1,521 wavevectors, and a listed mode's share of the heat is that of all its equivalent wavevectors together. The modes nearest Γ also stand for the longer waves that the mesh misses, so their shares, and those of the lowest frequencies, depend on the mesh.", "Tunnelling between branches is in the conductivity, and is left out of the shares of the heat and of the medians.", "An element's sites are numbered in the order in which the structure lists them.", "Wavevectors q are in the reciprocal axes of the conventional cell.", "The values leave out spin–orbit coupling.", "The remaining notes are on the crystal's structure and ground state.", "The gap in r²SCAN+rVV10 is typically 20 to 30% too narrow, by our tests.", "With spin–orbit coupling a gap in r²SCAN+rVV10 is usually too narrow, so it needn't be nearer the real one than the gap without."], "structure": {"cell": {"a": 5.957, "c": 29.637}, "sites": [["K", "6c", 0, 0, 0.2075], ["K", "6c", 0, 0, 0.3845], ["Hg", "3a", 0, 0, 0], ["Sb", "6c", 0, 0, 0.0895]], "relaxed_in": "r²SCAN+rVV10", "starting_structure": "a calculated one from the Open Quantum Materials Database"}, "values": {"conductivity_W_per_m_K": 0.9, "conductivity_by_axis_W_per_m_K": {"a": 0.9, "b": 0.9, "c": 0.9}, "isotopically_pure_conductivity_W_per_m_K": 0.9, "conductivity_in_100_nm_grains_W_per_m_K": 0.69, "conductivity_by_axis_within_one_100_nm_grain_W_per_m_K": {"a": 0.7, "b": 0.7, "c": 0.68}, "frequency_below_which_heat_is_carried_in_100_nm_grains_cm-1": {"50%": 26, "90%": 68}, "percent_of_heat_by_the_lowest_three_branches_in_100_nm_grains": 66, "lattice_thermal_diffusivity_mm2_per_s": 0.95, "isochoric_heat_capacity_MJ_per_m3_K": 0.94, "heat_carriers": {"median_free_path_nm": 19, "median_speed_km_per_s": 1.5, "median_lifetime_ps": 12, "percent_of_heat_capacity_that_carries_half_the_heat": 1.5}, "frequency_below_which_heat_is_carried_cm-1": {"50%": 23, "90%": 53}, "percent_of_heat_by_frequency_cm-1": {"0 to 10": 9, "10 to 20": 31, "20 to 30": 29, "30 to 40": 13, "40 to 50": 5, "50 to 60": 3, "60 to 70": 1, "70 to 80": 1, "80 to 90": 1, "90 to 100": 2, "over 100": 4}, "percent_of_heat_by_branch": {"1": 28, "2": 25, "3": 19, "4": 10, "5": 7, "6": 1, "7 to 21": 10}, "modes_that_carry_the_most_heat": [{"branch": 3, "at": "q = (1/13, 0, 0)", "equivalent_wavevectors": 6, "frequency_cm-1": 13, "speed_km_per_s": 2.6, "lifetime_ps": 50, "percent_of_heat": 4.5}, {"branch": 2, "at": "q = (1/13, 0, 0)", "equivalent_wavevectors": 6, "frequency_cm-1": 8, "speed_km_per_s": 1.6, "lifetime_ps": 110, "percent_of_heat": 3.5}, {"branch": 3, "at": "q = (0, 0, 1/3)", "equivalent_wavevectors": 2, "frequency_cm-1": 12, "speed_km_per_s": 3.3, "lifetime_ps": 70, "percent_of_heat": 2.4}, {"branch": 3, "at": "q = (0, 1/13, 1/3)", "equivalent_wavevectors": 6, "frequency_cm-1": 16, "speed_km_per_s": 2.5, "lifetime_ps": 35, "percent_of_heat": 2.2}, {"branch": 3, "at": "q = (1/13, 0, 1/3)", "equivalent_wavevectors": 6, "frequency_cm-1": 16, "speed_km_per_s": 2.4, "lifetime_ps": 33, "percent_of_heat": 2.0}, {"branch": 2, "at": "q = (1/13, 0, 1/3)", "equivalent_wavevectors": 6, "frequency_cm-1": 11, "speed_km_per_s": 1.9, "lifetime_ps": 46, "percent_of_heat": 1.7}, {"branch": 1, "at": "q = (1/13, 1/13, 1/3)", "equivalent_wavevectors": 12, "frequency_cm-1": 14, "speed_km_per_s": 1.9, "lifetime_ps": 27, "percent_of_heat": 1.6}, {"branch": 1, "at": "q = (0, 1/13, 1/3)", "equivalent_wavevectors": 6, "frequency_cm-1": 9, "speed_km_per_s": 1.5, "lifetime_ps": 70, "percent_of_heat": 1.6}], "heat_capacity_weighted_anharmonic_linewidth_percent_of_frequency": 3.7, "cubic_forces_at_classical_thermal_displacements_percent_of_harmonic": 29, "four_phonon_percent_of_heat_carrying_phonons_scattering": 15, "tunnelling_percent_of_conductivity": 9}, "ground_state": {"method": "r²SCAN+rVV10", "program": "dft", "energy_above_hull_meV_per_atom": 0, "magnetic_order": "none"}, "notes_on_the_results": {"notes": ["The conductivity would be 17% higher without four-phonon scattering, and 2% lower in the relaxation-time approximation.", "Our own correction for the longest sound waves, which phono3py's mesh samples poorly, gives 9% of the conductivity.", "The grains' walls are taken to scatter every phonon. The conductivity in grains includes 0.08 W/(m K) of tunnelling, which was calculated again with the walls' scattering added to the modes' widths. The values by axis within one grain include tunnelling.", "Tunnelling isn't calculated again for the mean values without four-phonon scattering and with one isotope of each element, but is held at 0.08 W/(m K).", "By the fitted force constants, the lowest optical mode at Γ is 25 cm⁻¹, moving the atoms mostly perpendicular to c, with 73% of its kinetic energy on Sb and 27% on K (14% on K1 and 13% on K2); and the lowest mode of the waves that double the cell, at q = (0, 0, 3/2), is 14 cm⁻¹, moving the atoms mostly perpendicular to c, with 68% of its kinetic energy on Sb and 32% on K (20% on K1 and 12% on K2). Under 40 cm⁻¹ the fit can be off by tens of cm⁻¹, and can hide a weak instability. A mode can be low because its atoms are heavy, so these shares needn't show which atom is held most loosely.", "A separate calculation of its harmonic spectrum, by frozen waves, found no imaginary mode at its own wavevectors."]}, "run_times": {"this_property": ["Drawing of randomly displaced supercells: 2 s on 4 vCPUs (AMD EPYC).", "r²SCAN+rVV10 single point, 92 runs: from 7 s (35 atoms, 6 k-points) to 40 s (21 atoms, 3×3×3 k-mesh) on 16 vCPUs, summing to 27 min.", "r²SCAN+rVV10 single point, 26 runs: from 24 s (21 atoms, 6 k-points) to 50 s (35 atoms, 3 k-points) on 4 vCPUs (Intel Xeon), summing to 15 min.", "r²SCAN DFPT permittivity and Born charges with their ground state (7 atoms, 108 k-points, further k-points of its own for the field's response): 51 s on 16 vCPUs (Intel Xeon).", "phono3py and FourPhonon, phonon Boltzmann transport with three-phonon scattering and randomly sampled four-phonon processes, after a fit of force constants to given forces (7 atoms, 1,521 three-phonon q-points): 4.4 min on 16 vCPUs (AMD EPYC).", "Together these used 9.7 vCPU-hours."]}}